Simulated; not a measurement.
{"series": "Loss of NEt2 from MO(NEt2)3 as a radical, in the gas", "what_changes": "the central atom, M", "about": "These values are gathered from the members' own records, and the series may have further members that aren't given here. A pair of members is compared in the methods that have both. The methods disagree on it if two put it in opposite orders, each by more than any stated margin, and it's otherwise too close to tell if one is within that margin. Signs are counted likewise. A percentage is null where the mean size is within the margin. Agreement between methods doesn't show that they're right.", "quantities": [{"quantity": "the reaction's enthalpy at 298 K, in kJ/mol", "methods_and_checks": ["Single points, in Gaussian bases, on PBE0-D3(BJ) structures, with shared vibrational and spin–orbit terms. CCSD(T) is in a triple-zeta basis, with MP2's correction to quadruple zeta. A member may never have been made. The check that follows covers only the members that are marked as within it. On 30 measured transition metals' bond enthalpies (nearly all to F, Cl or methyl, and none of them to Zr or Hf), ωB97M-V is off by a mean of 18 kJ/mol (4.8%), and passes the marks that were set beforehand."], "members": [{"member": "VO(NEt2)3", "ωB97M-V": 267.4, "PBE0-D3(BJ)": 270.0, "r²SCAN-D4": 286.6, "ωB97M(2)": 316.1}, {"member": "NbO(NEt2)3", "ωB97M-V": 346.7, "PBE0-D3(BJ)": 338.8, "r²SCAN-D4": 326.4, "ωB97M(2)": 355.9}, {"member": "TaO(NEt2)3", "ωB97M-V": 382.3, "PBE0-D3(BJ)": 370.0, "r²SCAN-D4": 355.6, "ωB97M(2)": 390.9}], "agreement": {"margin": 4.0, "all methods": {"on_each_member's_sign": {"agree": 3, "disagree": 0}, "on_each_pair's_order": {"agree": 3, "disagree": 0}}, "PBE0-D3(BJ) against ωB97M-V": {"on_each_member's_sign": {"agree": 3, "disagree": 0}, "on_each_pair's_order": {"agree": 3, "disagree": 0}, "mean_difference": -5.87, "mean_absolute_difference_as_percent_of_the_mean_size": 2.3, "mean_absolute_difference_in_changes_between_members_as_percent_of_their_mean_size": 13.0}, "r²SCAN-D4 against ωB97M-V": {"on_each_member's_sign": {"agree": 3, "disagree": 0}, "on_each_pair's_order": {"agree": 3, "disagree": 0}, "mean_difference": -9.27, "mean_absolute_difference_as_percent_of_the_mean_size": 6.6, "mean_absolute_difference_in_changes_between_members_as_percent_of_their_mean_size": 39.9}, "ωB97M(2) against ωB97M-V": {"on_each_member's_sign": {"agree": 3, "disagree": 0}, "on_each_pair's_order": {"agree": 3, "disagree": 0}, "mean_difference": 22.2, "mean_absolute_difference_as_percent_of_the_mean_size": 6.7, "mean_absolute_difference_in_changes_between_members_as_percent_of_their_mean_size": 34.9}}}, {"quantity": "the length of the bond that breaks, in Å", "methods_and_checks": ["Relaxed in PBE0-D3(BJ), in the DFT code. On 33 measured gas-phase bond lengths, PBE0-D3(BJ) is off by a mean of 0.009 Å (0.5%), and passes the marks that were set beforehand."], "members": [{"member": "VO(NEt2)3", "PBE0-D3(BJ)": 1.852}, {"member": "NbO(NEt2)3", "PBE0-D3(BJ)": 2.001}, {"member": "TaO(NEt2)3", "PBE0-D3(BJ)": 1.994}]}]}